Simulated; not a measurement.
{"formula": "LaNiIr", "space_group": "Imma", "property": "electric field gradients and quadrupole couplings", "method": {"name": "r²SCAN", "program": "our DFT code", "known_error": "These runs use's own PAW data, which differ from the ground state's."}, "notes": ["The gradients are for atoms at rest. Vzz is the tensor's principal value of largest size. A coupling is the size of eQVzz/h, for the isotope's tabulated quadrupole moment Q (Stone, IAEA, INDC(NDS)-0833, 2021).", "Spin–orbit coupling is left out, which can move the gradients at and beside Ir. In our tests it moved some heavy elements' by next to nothing, and Bi's in Bi₂Se₃ by over half."], "caution": "Some of these results are doubtful; see the notes after them.", "values": {"sites": {"La": {"Vzz_1e21_V_per_m2": -1.27, "asymmetry": 0.22, "isotope": "139La", "quadrupole_coupling_size_MHz": 6.33, "highest_NQR_line_MHz": 1.35}, "Ni": {"Vzz_1e21_V_per_m2": -2.67, "asymmetry": 0.56, "isotope": "61Ni", "quadrupole_coupling_size_MHz": 10.5, "highest_NQR_line_MHz": 5.5}, "Ir": {"Vzz_1e21_V_per_m2": -29.5, "asymmetry": 0.29, "Vzz_axis": "at 38° to its shortest bond (to Ni)", "isotope": "191Ir", "quadrupole_coupling_size_MHz": 583, "highest_NQR_line_MHz": 295}}}, "structure": {"cell": {"a": 5.185, "b": 5.49, "c": 7.42}, "sites": [["La", "4e", 0, 0.25, 0.6217], ["Ni", "4c", 0.25, 0.25, 0.25], ["Ir", "4a", 0, 0, 0]], "relaxed_in": "r²SCAN", "starting_structure": "a calculated one from the Alexandria database"}, "ground_state": {"method": "r²SCAN", "program": "our DFT code", "energy_above_hull_meV_per_atom": 5, "magnetic_order": "none"}, "notes_on_the_results": {"notes": ["By Löwdin's projections in our DFT code, Ir's d orbitals hold 8.06 electrons, and dxy + dx²−y² − (dxz + dyz)/2 − dz² is +0.20, with z along the axis of Vzz. These counts move charge from anions to cations, so they compare only between sites with like neighbours, and to about 0.03 electron. A positive imbalance makes Vzz more positive, but uneven p orbitals, which aren't counted, often outweigh it.", "The gradient at Ir is less sure than the known error says.", "The gradient at Ni is less sure than the known error says. In our repeats of gradients over 0.3 × 10²¹ V/m² that passed our other checks, our DFT code's and VASP's sizes differed by over a quarter at 17 of 48 sites of Ni, against 4% of the sites of most other elements.", "At La and Ni, a coarser mesh of k-points may change the gradient by up to a quarter, or by 0.04 × 10²¹ V/m² where it is small."]}, "run_times": {"this_property": ["Our DFT code, r²SCAN single point with electric field gradients (6 atoms, 3,888 k-points): 4.7 min on 4 vCPUs (Intel Xeon).", "Our DFT code, r²SCAN single point with electric field gradients on a coarser k-mesh as a check (6 atoms, 12×12×12 k-mesh): 32 s on 4 vCPUs (Intel Xeon).", "Our DFT code, r²SCAN single point (6 atoms, 800 k-points): 31 s on 4 vCPUs (AMD EPYC).", "Together these used 23 vCPU-minutes."]}}